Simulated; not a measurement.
{"formula": "SrBi2O6", "space_group": "P-31m", "property": "the band gap in the modified Becke–Johnson potential, a semilocal stand-in for a hybrid", "method": {"name": "the mBJ potential, starting from the crystal as relaxed in r²SCAN", "program": "VASP 6.6.1", "run_in": "mBJ", "in_general": "Tran and Blaha's potential (2009) is made for gaps. It is self-consistent on the ground state's structure and magnetic order, without spin–orbit coupling. In our tests against measured gaps, it erred by 0.2 eV without bias for 29 common s–p semiconductors, where r²SCAN was 0.55 too low. mBJ averaged 0.7 too low for wide-gap insulators, 0.4 for empty d shells and 1.3 for copper(I). Open d shells can be far off. VASP gives the potential and its levels, and our own scripts find the band edges.", "caveats": ["The authors of mBJ fitted its two parameters to the measured band gaps of 23 solids, and this crystal may have been among them."]}, "structure": {"cell": {"a": 5.571, "c": 5.369}, "sites": [["Sr", "1a", 0, 0, 0], ["Bi", "2d", "1/3", "2/3", 0.5], ["O", "6k", 0.3706, 0, 0.2831]], "relaxed_in": "r²SCAN", "starting_structure": "a measured one from the Crystallography Open Database"}, "values": {"band_gap_in_mBJ_in_eV": 2.71, "excess_of_the_least_direct_gap_over_the_band_gap_in_mBJ_in_eV": 0.09}, "notes_on_the_results": {"notes": ["Band gap in mBJ, by VASP, on the structure that r²SCAN gave: 2.71 eV, indirect, from a point near k = (0.33, 0.33, 0.22) to Γ. The least direct gap is 2.79 eV, at Γ. Here k is in the reciprocal axes of the conventional cell.", "The potential's strength c, which follows from the cell's mean of |∇ρ|/ρ, is 1.44. Becke and Johnson's own potential has c = 1.", "Band gap in r²SCAN itself, by our DFT code in the ground state: 1.77 eV, indirect, from a point near k = (0.33, 0.33, 0.24) to Γ."]}, "run_times": {"this_calculation": ["VASP, mBJ ground state and band-edge search (9 atoms, 80 k-points): 87 s on 16 vCPUs (Intel Xeon)."]}}